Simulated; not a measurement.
{"formula": "Y5Sn2Ge2", "space_group": "Cmce", "property": "Bader charges", "method": {"name": "r²SCAN, with Bader's analysis of the density", "program": "our DFT code", "known_error": "In our tests on over 100 crystals, our DFT code's and VASP's mean charges of an element differed by 0.01 e in the median, and by about 0.3 e at most, in perchlorates, where our DFT code's match a calculation with all the electrons."}, "notes": ["Sites are numbered by element in the order of the structure's list, and are given only where an element's atoms differ by 0.05 e or more.", "A Bader charge is not an oxidation state: in a salt it's usually smaller, and in an alloy it also counts how the atoms share the space.", "Our own script averages the atoms' charges, and gives any maximum of the density on a bond between two like atoms of a non-metal or metalloid to those atoms.", "Electrons between the atoms, as in an electride, count as an atom's unless the density has a maximum there.", "The values leave out spin–orbit coupling."], "structure": {"cell": {"a": 15.24, "b": 7.955, "c": 7.914}, "sites": [["Y", "4a", 0, 0, 0], ["Y", "16g", 0.1291, 0.1671, 0.3342], ["Sn", "8d", 0.208, 0, 0], ["Ge", "8f", 0, 0.138, 0.638]], "relaxed_in": "r²SCAN", "starting_structure": "a calculated one from the Alexandria database"}, "values": {"mean_charges_e": {"Y": 1.59, "Sn": -1.94, "Ge": -2.03}, "charges_of_unlike_sites_e": {"Y1": 1.51, "Y2": 1.61}, "mean_basin_volumes_Å3": {"Y": 17.5, "Sn": 42.9, "Ge": 33.2}}, "ground_state": {"method": "r²SCAN", "program": "our DFT code", "energy_above_hull_meV_per_atom": 18, "magnetic_order": "none"}, "run_times": {"this_property": ["Our DFT code, r²SCAN single point with Bader charges (18 atoms, 200 k-points): 28 s on 16 vCPUs (AMD EPYC)."]}}